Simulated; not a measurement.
{"formula": "Ca2NiIr2", "space_group": "Immm", "property": "Bader charges", "method": {"name": "r²SCAN, with Bader's analysis of the density", "program": "our DFT code", "known_error": "In our tests on over 100 crystals, our DFT code's and VASP's mean charges of an element differed by 0.01 e in the median, and by about 0.3 e at most, in perchlorates, where our DFT code's match a calculation with all the electrons."}, "notes": ["A Bader charge is not an oxidation state: in a salt it's usually smaller, and in an alloy it also counts how the atoms share the space.", "Our own script averages the atoms' charges, and gives any maximum of the density on a bond between two like atoms of a non-metal or metalloid to those atoms.", "Electrons between the atoms, as in an electride, count as an atom's unless the density has a maximum there.", "The values leave out spin–orbit coupling."], "structure": {"cell": {"a": 4.386, "b": 4.96, "c": 9.051}, "sites": [["Ca", "4i", 0, 0, 0.3063], ["Ni", "2b", 0, 0.5, 0.5], ["Ir", "4g", 0, 0.2535, 0]], "relaxed_in": "r²SCAN", "starting_structure": "a calculated one from the Alexandria database"}, "values": {"mean_charges_e": {"Ca": 1.36, "Ni": -0.31, "Ir": -1.21}, "mean_basin_volumes_Å3": {"Ca": 13.6, "Ni": 18.2, "Ir": 26.5}}, "ground_state": {"method": "r²SCAN", "program": "our DFT code", "energy_above_hull_meV_per_atom": 34, "magnetic_order": "none"}, "run_times": {"this_property": ["Our DFT code, r²SCAN single point with Bader charges (5 atoms, 864 k-points): 22 s on 4 vCPUs (AMD EPYC)."]}}